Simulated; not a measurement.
{"formula": "InNb3(PO4)6", "space_group": "R3", "property": "refractive index and optical absorption", "method": {"name": "r²SCAN by independent particles, moved to HSE06's gap, without excitons, local fields, phonons or spin–orbit coupling", "program": "dft", "known_error": "In our tests on 54 crystals with direct gaps over 1.2 eV, it missed the refractive index measured below the gap by 3% on average, while Abbe numbers were about a quarter too high, and absorption near the edge was often only half the measured."}, "notes": ["The onsets share the error of HSE06's gap. In our tests on 35 oxides of early transition metals to which it gave over 4 eV, HSE06's gap was always wider than the measured one, mostly an edge of absorption, by 1.0 eV on average.", "Coordinates of k are in the reciprocal axes of the conventional cell.", "The remaining notes are on the crystal's structure and ground state.", "In a wide-gap oxide of Ti, V, Nb, Ta, Mo or W, the gap in r²SCAN is typically 0 to 15% below the measured edge of absorption, by our tests."], "values": {"refractive_index_at_long_wavelengths": 1.77, "electronic_permittivity": 3.14, "refractive_index_at_589_nm": 1.81, "refractive_index_at_589_nm_by_polarisation": {"across c": 1.82, "along c": 1.81}, "birefringence_at_long_wavelengths": 0.012, "birefringence_at_589_nm": 0.013, "abbe_number": 24, "onset_of_direct_absorption_at_1_per_μm_eV": 4.64, "onset_above_band_gap_eV": 0.03, "onset_of_direct_absorption_at_10_per_μm_eV": 4.74, "direct_absorption_at_589_nm_per_μm": 0, "efficiency_of_an_ideal_solar_cell_0.5_μm_thick_by_direct_absorption_percent": 0.0}, "structure": {"cell": {"a": 8.691, "c": 22.373}, "sites": [["In", "3a", 0, 0, 0.0006], ["Nb", "3a", 0, 0, 0.2186], ["Nb", "3a", 0, 0, 0.5009], ["Nb", "3a", 0, 0, 0.7171], ["P", "9b", 0.0019, 0.7181, 0.1087], ["P", "9b", 0.0557, 0.3834, 0.2763], ["O", "9b", 0.0058, 0.8136, 0.4545], ["O", "9b", 0.0174, 0.1902, 0.2689], ["O", "9b", 0.0531, 0.8432, 0.7647], ["O", "9b", 0.0616, 0.8388, 0.0558], ["O", "9b", 0.1589, 0.481, 0.2199], ["O", "9b", 0.1594, 0.6873, 0.8322], ["O", "9b", 0.1704, 0.4432, 0.6143], ["O", "9b", 0.1803, 0.4631, 0.3308]], "relaxed_in": "r²SCAN", "starting_structure": "a guess, made by putting other elements into another crystal's structure, and relaxing or resizing it with learned potentials"}, "ground_state": {"method": "r²SCAN", "program": "dft", "energy_above_hull_meV_per_atom": 0, "magnetic_order": "none"}, "notes_on_the_results": {"notes": ["Every transition is moved up by 1.09 eV, which makes the least direct gap 4.64 eV, as in HSE06. The band gap in HSE06 is 4.61 eV, and without phonons nothing is absorbed between the two.", "The transition across r²SCAN's least direct gap, at a point near k = (0.08, 0.2, 0.42), is weak: its Kane energy 2|p|²/m is 0.05 eV, as a mean over polarisations (0.01 across c and 0.13 along c). The first transition at that point whose mean Kane energy is 1 eV or more lies 0.66 eV higher.", "The polarisations' onsets lie close together: their spread, from where one reaches 1 per μm to where all do, is 0.03 eV.", "Up to 12 eV, the mean ε₂, smoothed, has peaks of 4.7 at 5.5 eV, 1.7 at 9.7 eV and 1.8 at 10.7 eV."]}, "run_times": {"this_property": ["HSE06 single point with band energies (34 atoms, 16 k-points, bands at 4 k-points): 1.7 min on 16 vCPUs (AMD EPYC).", "r²SCAN single point with independent-particle optics, 2 runs (34 atoms, 50 k-points): 24 s (1 k-point for the optics, 74 empty bands) and 2.4 min (119 empty bands) on 16 vCPUs (AMD EPYC).", "Together these used 71 vCPU-minutes."]}}